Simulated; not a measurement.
{"formula": "NaTeBr4", "space_group": "Cccm", "property": "orbital make-up of the electronic states", "method": {"name": "r²SCAN+rVV10, with Löwdin's projections of the states", "program": "our DFT code", "known_error": "In our tests on 61 crystals, our DFT code and VASP agreed within 0.05 eV on a centre and 1 point on a share nine times in ten, but another choice of orbitals often changes a share by 10 to 60% of itself, and typically moves a centre by 0.1 eV, or by 0.3 for an early metal's d and 0.7 for a metal's p."}, "notes": ["Our DFT code projects the states on free atoms' orbitals, made orthogonal by Löwdin's method, and our own script averages over energy, so counts and shares are approximate.", "A shell's centre is the mean energy of the middle 80% of its filled states, over all its element's atoms, and its marks are the means around their 10% and 90% points. Its count includes its share of the bonds, so a formally empty shell has one too.", "Energies are from the Fermi level, and states are counted down to −17 eV. A shell may have gaps between its marks, so its centre is a mean and needn't be a level. Weight in a distant band can pull a mark far out, and the centre too.", "Densities of states are of both spins, and are converged to about 5%, except beside narrow peaks and in dips. Those at the Fermi level are averaged over about 0.1 eV, so beside a steep edge they take in its tail.", "The rest of the states lies in shells that aren't named, such as most elements' outer s, or in no orbital, as between the atoms. Most metals' empty p shells aren't projected on, so their neighbours' counts and shares take in part of that weight.", "These states are calculated without spin–orbit coupling, which would split Br 4p and Te 5p."], "caution": "The crystal's structure or ground state is in some doubt; see the notes after the results.", "values": {"filled_shells": {"Te 5s": {"electrons_per_atom": 1.9, "centre_eV": -11.64, "lower_mark_eV": -15.6, "upper_mark_eV": -5.3}, "Te 5p": {"electrons_per_atom": 3.2, "centre_eV": null, "lower_mark_eV": null, "upper_mark_eV": -0.5}, "Br 4p": {"electrons_per_atom": 5.4, "centre_eV": -2.71, "lower_mark_eV": -4.9, "upper_mark_eV": -1.8}}, "states_at_the_fermi_level_per_eV_per_atom": 0.12, "mean_states_per_eV_per_atom_in_ranges_from_the_fermi_level": {"−1.5 to 0 eV": 0.12, "−0.3 to 0 eV": 0.15, "0 to 0.3 eV": 0.13, "0 to 1.5 eV": 0.11}, "shares_at_the_fermi_level_percent": {"Te 5p": 54, "Br 4p": 37, "Te 5s": 2, "the rest": 6}, "states_at_the_fermi_level_per_eV_per_atom_of_its_element": {"Te 5s": 0.018, "Te 5p": 0.4, "Br 4p": 0.069}}, "structure": {"cell": {"a": 7.995, "b": 11.521, "c": 8.18}, "sites": [["Na", "4a", 0, 0, 0.25], ["Te", "4e", 0.25, 0.25, 0], ["Br", "8h", 0, 0.2528, 0.25], ["Br", "8l", 0.2435, 0.4849, 0]], "relaxed_in": "r²SCAN+rVV10", "starting_structure": "a calculated one from the Alexandria database"}, "ground_state": {"method": "r²SCAN+rVV10", "program": "our DFT code", "energy_above_hull_meV_per_atom": 47, "magnetic_order": "none"}, "notes_on_the_results": {"notes": ["Part of Te 5p lies far down, among the s bands, which pull its lower mark down to −9.9 eV, and can pull its centre too, which comes out at −4.41 eV, so neither is given as a value.", "Within 1.5 eV of the Fermi level the density of states, per eV and atom and averaged over about 0.1 eV, is highest (0.26) at −0.55 eV. It stays above half of that from −0.78 to −0.03 eV. Within 1.5 eV of the Fermi level it is lowest (0.006) at −1.15 eV.", "The remaining notes are on the crystal's structure and ground state.", "In our runs, under 1% of the halogen-rich crystals that began from a measured structure were metals without moments. So the real crystal may distort, split its valences or take moments, and have a gap, though HSE06 seldom opened one in such a metal's own structure."]}, "run_times": {"this_property": ["Our DFT code, r²SCAN+rVV10 single point with density of states (12 atoms, 180 k-points, 800-point k-mesh for the density of states): 33 s on 16 vCPUs (Intel Xeon)."]}}